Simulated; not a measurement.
{"material": "amorphous Hf₂Sc₂O₇ on monolayer WSe₂", "family": "amorphous insulators on monolayer channels", "design": {"channel": "WSe2", "host": "Hf", "guest": "Sc", "share": 0.5, "nitrogen": 0}, "what": "one periodic stack of amorphous Hf₂Sc₂O₇ and monolayer WSe₂, with two interfaces", "formula": "Hf22Sc22W12H8O81Se24", "method": "A stack is periodic, with one perfect trigonal prismatic sheet of 12 formula units between the two faces of a film of the insulator. The film was melted and quenched alone by the learned potential PET-MAD, with every mass set to 25 u, and four hydrogens on each face, which extra anions balance (two H₂O in an oxide). Restraints kept it within 21 Å, the anions apart, and each hydrogen on an anion near its face. That potential, with D3's dispersion, laid the sheet on the film and set the stack's height. Then r²SCAN+rVV10 relaxed its atoms for up to about eight steps at Γ, and r²SCAN at one other k-point lined up the sheet and the film's middle by the potentials at their atoms. The insulator's edges are medians over 6 cells of the glass alone, which PET-MAD quenched and r²SCAN relaxed. They are from PBE0 with 1/ε∞ of exact exchange, in one snapshot of PET-MAD's zero-point and 300 K vibrations. The sheet is cut from the 2H crystal, as r²SCAN+rVV10 relaxes that. Its edges are the free sheet's in HSE06, each moved as spin–orbit coupling moves r²SCAN's. The code is our DFT code, but for the crystal, the spin–orbit shifts and the glass's ε∞, which are VASP's.", "check_against_measurements": {"summary": "This method failed its check, against 20 barriers for holes by photoemission on MoS₂ and WS₂ of one or more layers. A change of insulator was 1.31 eV off (root mean square), where 0.5 was allowed and predicting no change gives 1.28. The values were 1.0 eV off, and the worst, one each of TiO₂ and ZnO, 2.5 eV. Three changes of channel on silica were 0.95 eV off, against 0.57. Six conduction edges by internal photoemission were from 0.4 eV too low to 1.4 eV too high. These figures are from before hydrogen was tethered to the anions in the melt. The channel's gap, which the barrier for electrons subtracts, is unchecked, as are the density, the permittivity and the bonds.", "properties": {}}, "caveats": ["The barriers rest on the dipoles of the film's faces, which the potential and the assumed amount of hydrogen set, and the standard errors leave that out. The potential feels no long-range field, and nothing keeps a film unpolarised. So a stack's barriers are for the film's middle, between faces whose own can differ by 2 eV. An insulator that is grown on a sheet may meet it quite differently, and its screening of the sheet's gap isn't included.", "A stack has a gap if r²SCAN gives it over 0.3 eV at its one k-point. The others are averaged in, and the mean is unsound if they are the majority.", "By our own rule, a cell is partly crystallised if its cations' strongest Bragg peak is over half a perfect crystal's. Glassy ones have 0.15 to 0.4 of it, and some lie between.", "The hybrid's gaps of these glasses can miss those of real films by about 2 eV either way. Silica's is 9.9 eV against a measured 8.9 (Afanas'ev and Stesmans, 2000).", "The quick quench leaves defects in some films, such as molecules of water, or silicon with under four anions."], "this_stack": {"electron_barrier_ev": 2.308, "hole_barrier_ev": 2.007, "r2scan_gap_at_one_k_point_ev": 2.269}, "mean_of_all_stacks": {"electron_barrier_ev": 2.032, "hole_barrier_ev": 2.284, "percent_with_a_gap": 100.0}, "partly_crystallised": false, "strongest_bragg_peak_of_the_cations": 0.306, "closest_pair_across_without_hydrogen": {"atoms": "Se–O", "angstrom": 3.18}, "hydrogens_on_no_anion": 0, "oxygens_with_two_or_more_hydrogens": 0, "quench_ps": 14.1, "structure_from_learned_potential": {"lattice_angstrom": [[11.424, 0.0, 0.0], [-5.712, 9.894, 0.0], [0.0, 0.0, 24.874]], "sites_fractional": [["W", 0.1486, 0.6774, 0.0711], ["Se", 0.8155, 0.345, 0.0043], ["Se", 0.8158, 0.3441, 0.1381], ["W", 0.3166, 0.0115, 0.0705], ["Se", 0.9818, 0.6768, 0.0042], ["Se", 0.9828, 0.6786, 0.1382], ["W", 0.1482, 0.1798, 0.0702], ["Se", 0.8139, 0.8438, 0.0044], ["Se", 0.8154, 0.8452, 0.1381], ["W", 0.3154, 0.5112, 0.0718], ["Se", 0.981, 0.178, 0.0037], ["Se", 0.9816, 0.1789, 0.1373], ["W", 0.4826, 0.8448, 0.0713], ["Se", 0.15, 0.5113, 0.0043], ["Se", 0.1482, 0.5112, 0.1383], ["W", 0.4818, 0.3442, 0.0719], ["Se", 0.1482, 0.011, 0.0042], ["Se", 0.147, 0.0119, 0.1354], ["W", 0.6481, 0.6784, 0.072], ["Se", 0.317, 0.3458, 0.0043], ["Se", 0.3141, 0.3429, 0.1385], ["W", 0.8145, 0.0114, 0.0711], ["Se", 0.4821, 0.6775, 0.0048], ["Se", 0.4816, 0.6783, 0.1387], ["W", 0.6492, 0.1778, 0.071], ["Se", 0.3158, 0.8441, 0.0041], ["Se", 0.3153, 0.8443, 0.1375], ["W", 0.8165, 0.5113, 0.0718], ["Se", 0.4829, 0.1788, 0.0043], ["Se", 0.4829, 0.1775, 0.1377], ["W", 0.9799, 0.8428, 0.0708], ["Se", 0.649, 0.5118, 0.0062], ["Se", 0.6492, 0.5112, 0.1388], ["W", 0.9823, 0.3452, 0.0709], ["Se", 0.6485, 0.011, 0.0041], ["Se", 0.6487, 0.0117, 0.1382], ["Hf", 0.8575, 0.9868, 0.2965], ["O", 0.9086, 0.0453, 0.6773], ["Sc", 0.8795, 0.4093, 0.5779], ["Hf", 0.3354, 0.0787, 0.6698], ["Hf", 0.1222, 0.4615, 0.7294], ["O", 0.2493, 0.3672, 0.4206], ["O", 0.6789, 0.014, 0.6402], ["O", 0.975, 0.9623, 0.4529], ["O", 0.5874, 0.587, 0.393], ["O", 0.7779, 0.0827, 0.4761], ["O", 0.4459, 0.2076, 0.3193], ["O", 0.4701, 0.8338, 0.7901], ["Sc", 0.8399, 0.6478, 0.6158], ["O", 0.6748, 0.8075, 0.4926], ["O", 0.9458, 0.2921, 0.53], ["O", 0.7059, 0.2332, 0.5429], ["O", 0.8644, 0.6325, 0.8163], ["Sc", 0.3427, 0.9847, 0.3137], ["Sc", 0.1644, 0.6877, 0.6399], ["O", 0.2532, 0.5941, 0.7835], ["O", 0.283, 0.0179, 0.2382], ["Hf", 0.3233, 0.2388, 0.3646], ["O", 0.9205, 0.3915, 0.7233], ["O", 0.1097, 0.7711, 0.4876], ["O", 0.4459, 0.0633, 0.6077], ["O", 0.521, 0.0382, 0.3496], ["Sc", 0.8783, 0.478, 0.3301], ["O", 0.1536, 0.6024, 0.4265], ["O", 0.1824, 0.5159, 0.654], ["Sc", 0.3258, 0.2433, 0.4872], ["Hf", 0.2444, 0.6868, 0.3504], ["Hf", 0.5727, 0.0387, 0.7696], ["Hf", 0.7006, 0.8675, 0.6777], ["O", 0.2006, 0.5381, 0.529], ["O", 0.6912, 0.7752, 0.301], ["Sc", 0.7469, 0.4047, 0.7048], ["O", 0.914, 0.8934, 0.355], ["O", 0.1828, 0.885, 0.6404], ["O", 0.9487, 0.6646, 0.3667], ["O", 0.4609, 0.4907, 0.4861], ["O", 0.7109, 0.017, 0.2745], ["O", 0.8715, 0.468, 0.501], ["O", 0.6212, 0.4226, 0.7573], ["O", 0.2165, 0.847, 0.3686], ["Hf", 0.6388, 0.5258, 0.8248], ["O", 0.7032, 0.9466, 0.3881], ["Sc", 0.958, 0.6109, 0.4438], ["O", 0.2822, 0.7881, 0.5698], ["O", 0.7978, 0.4019, 0.4029], ["Sc", 0.5617, 0.8996, 0.3246], ["O", 0.4402, 0.4555, 0.809], ["Sc", 0.9763, 0.9731, 0.6156], ["O", 0.9889, 0.2957, 0.4263], ["O", 0.8739, 0.257, 0.6258], ["O", 0.978, 0.831, 0.566], ["Hf", 0.5016, 0.1053, 0.52], ["O", 0.6742, 0.1996, 0.719], ["O", 0.4344, 0.7005, 0.4845], ["O", 0.9647, 0.1566, 0.3421], ["O", 0.5963, 0.1306, 0.8371], ["O", 0.397, 0.9947, 0.7294], ["Hf", 0.2637, 0.7157, 0.4894], ["Hf", 0.9864, 0.735, 0.7519], ["O", 0.4414, 0.7669, 0.3911], ["O", 0.608, 0.1662, 0.4476], ["O", 0.7452, 0.5408, 0.3029], ["O", 0.3297, 0.464, 0.7192], ["Hf", 0.1257, 0.364, 0.4941], ["Hf", 0.1166, 0.3578, 0.3548], ["O", 0.0423, 0.2553, 0.7392], ["Sc", 0.0923, 0.9262, 0.3924], ["O", 0.2231, 0.2888, 0.3081], ["Sc", 0.8923, 0.0606, 0.4168], ["O", 0.8136, 0.801, 0.6456], ["Sc", 0.4189, 0.3518, 0.7376], ["O", 0.5131, 0.3003, 0.525], ["O", 0.1873, 0.2539, 0.5274], ["O", 0.7461, 0.2836, 0.3077], ["O", 0.4572, 0.2844, 0.6644], ["O", 0.4066, 0.9193, 0.4744], ["O", 0.6454, 0.4152, 0.8837], ["O", 0.1068, 0.6621, 0.7204], ["O", 0.1602, 0.0979, 0.6532], ["O", 0.2767, 0.1615, 0.7461], ["O", 0.2968, 0.0636, 0.5252], ["Hf", 0.1739, 0.8855, 0.5552], ["Sc", 0.7792, 0.6919, 0.3608], ["Hf", 0.3918, 0.595, 0.6561], ["O", 0.3025, 0.5389, 0.3489], ["Sc", 0.8535, 0.8259, 0.5027], ["Hf", 0.0852, 0.1026, 0.7249], ["Sc", 0.2937, 0.7875, 0.7544], ["O", 0.8094, 0.6618, 0.4506], ["O", 0.3631, 0.8147, 0.2927], ["O", 0.4903, 0.3205, 0.4154], ["Hf", 0.4592, 0.6424, 0.7857], ["O", 0.5485, 0.76, 0.6131], ["Sc", 0.6215, 0.4812, 0.4622], ["O", 0.4375, 0.4961, 0.603], ["Hf", 0.4215, 0.5784, 0.4162], ["Hf", 0.7846, 0.105, 0.5651], ["O", 0.0664, 0.4957, 0.3241], ["Sc", 0.4779, 0.9028, 0.613], ["Hf", 0.5822, 0.9048, 0.4574], ["O", 0.2342, 0.1116, 0.4245], ["O", 0.8503, 0.6168, 0.6999], ["O", 0.6873, 0.5942, 0.5567], ["O", 0.1894, 0.0465, 0.3275], ["Sc", 0.5973, 0.2306, 0.369], ["O", 0.5528, 0.6933, 0.7142], ["Sc", 0.5461, 0.3976, 0.595], ["O", 0.9912, 0.606, 0.6008], ["O", 0.7193, 0.0001, 0.7431], ["O", 0.166, 0.827, 0.8013], ["O", 0.7297, 0.4308, 0.6243], ["Hf", 0.81, 0.2839, 0.4654], ["O", 0.8787, 0.0, 0.5591], ["O", 0.5818, 0.9745, 0.5419], ["O", 0.3633, 0.7664, 0.6746], ["Sc", 0.5416, 0.6486, 0.5425], ["O", 0.0011, 0.913, 0.7486], ["O", 0.6298, 0.694, 0.8259], ["O", 0.9915, 0.0262, 0.2406], ["Hf", 0.8424, 0.1854, 0.6996], ["Sc", 0.1793, 0.1202, 0.2572], ["H", 0.6524, 0.7249, 0.2685], ["H", 0.295, 0.9771, 0.2064], ["H", 0.6617, 0.4824, 0.2848], ["H", 0.737, 0.2032, 0.29], ["H", 0.9106, 0.6444, 0.8501], ["H", 0.1977, 0.9203, 0.8097], ["H", 0.6145, 0.2153, 0.8526], ["H", 0.633, 0.4148, 0.922]]}, "structure_after_r2scan": {"lattice_angstrom": [[11.424, 0.0, 0.0], [-5.712, 9.894, 0.0], [0.0, 0.0, 24.874]], "sites_fractional": [["W", 0.1455, 0.7181, 0.0652], ["Se", 0.8138, 0.3863, 0.9989], ["Se", 0.8134, 0.3856, 0.1333], ["W", 0.3137, 0.0529, 0.0652], ["Se", 0.9787, 0.719, 0.9985], ["Se", 0.9804, 0.7196, 0.1332], ["W", 0.1463, 0.2202, 0.0655], ["Se", 0.8128, 0.8859, 0.9989], ["Se", 0.8129, 0.8859, 0.1335], ["W", 0.3137, 0.5532, 0.066], ["Se", 0.9793, 0.2191, 0.9986], ["Se", 0.9799, 0.2194, 0.1334], ["W", 0.4818, 0.8862, 0.0653], ["Se", 0.1466, 0.5518, 0.9985], ["Se", 0.1465, 0.5528, 0.133], ["W", 0.4802, 0.386, 0.0661], ["Se", 0.1457, 0.0525, 0.9986], ["Se", 0.1475, 0.0541, 0.1318], ["W", 0.6464, 0.7197, 0.0663], ["Se", 0.314, 0.3867, 0.9987], ["Se", 0.3131, 0.3859, 0.1332], ["W", 0.8133, 0.0527, 0.0662], ["Se", 0.4805, 0.7189, 0.9984], ["Se", 0.4801, 0.7199, 0.1333], ["W", 0.6472, 0.219, 0.0659], ["Se", 0.3137, 0.8853, 0.9982], ["Se", 0.3138, 0.8841, 0.131], ["W", 0.8135, 0.5527, 0.0662], ["Se", 0.4807, 0.2196, 0.9989], ["Se", 0.48, 0.2186, 0.1329], ["W", 0.9791, 0.8856, 0.066], ["Se", 0.647, 0.554, 0.9995], ["Se", 0.6467, 0.5527, 0.1335], ["W", 0.98, 0.3857, 0.066], ["Se", 0.6479, 0.0532, 0.9984], ["Se", 0.6466, 0.0524, 0.1334], ["Hf", 0.8546, 0.9767, 0.2975], ["O", 0.912, 0.0345, 0.679], ["Sc", 0.8828, 0.3978, 0.579], ["Hf", 0.3377, 0.0675, 0.6718], ["Hf", 0.1256, 0.451, 0.7308], ["O", 0.2485, 0.3561, 0.4217], ["O", 0.6817, 0.0039, 0.6412], ["O", 0.9741, 0.9476, 0.4553], ["O", 0.5861, 0.5761, 0.3947], ["O", 0.7799, 0.0712, 0.4773], ["O", 0.443, 0.197, 0.321], ["O", 0.4738, 0.8233, 0.7918], ["Sc", 0.843, 0.6377, 0.6171], ["O", 0.6758, 0.7972, 0.4934], ["O", 0.9472, 0.2788, 0.5314], ["O", 0.7083, 0.2229, 0.5439], ["O", 0.866, 0.6183, 0.8176], ["Sc", 0.3391, 0.9739, 0.3135], ["Sc", 0.1669, 0.6773, 0.6415], ["O", 0.2571, 0.5836, 0.7847], ["O", 0.2793, 0.015, 0.2382], ["Hf", 0.3205, 0.2275, 0.3664], ["O", 0.9241, 0.3818, 0.7241], ["O", 0.1108, 0.7604, 0.4894], ["O", 0.4488, 0.053, 0.6093], ["O", 0.5165, 0.0267, 0.3504], ["Sc", 0.8754, 0.4671, 0.3313], ["O", 0.1537, 0.5931, 0.4279], ["O", 0.1853, 0.5058, 0.6556], ["Sc", 0.327, 0.2316, 0.4888], ["Hf", 0.2429, 0.6762, 0.3513], ["Hf", 0.577, 0.0282, 0.7712], ["Hf", 0.7028, 0.8569, 0.6785], ["O", 0.2022, 0.5264, 0.5303], ["O", 0.6904, 0.7642, 0.3025], ["Sc", 0.7499, 0.3938, 0.706], ["O", 0.9112, 0.8844, 0.3574], ["O", 0.1869, 0.8745, 0.6425], ["O", 0.9481, 0.6547, 0.3676], ["O", 0.4599, 0.4798, 0.4876], ["O", 0.7084, 0.0066, 0.2754], ["O", 0.8794, 0.4573, 0.5022], ["O", 0.6255, 0.4148, 0.7584], ["O", 0.2158, 0.8372, 0.3696], ["Hf", 0.6409, 0.515, 0.8264], ["O", 0.7011, 0.9365, 0.3887], ["Sc", 0.9594, 0.5994, 0.4447], ["O", 0.2841, 0.7771, 0.5714], ["O", 0.7958, 0.3926, 0.405], ["Sc", 0.5582, 0.8887, 0.3253], ["O", 0.4437, 0.4451, 0.8104], ["Sc", 0.9787, 0.9626, 0.6173], ["O", 0.9891, 0.2865, 0.4275], ["O", 0.8763, 0.2457, 0.627], ["O", 0.9809, 0.8202, 0.5681], ["Hf", 0.5039, 0.0949, 0.5212], ["O", 0.6782, 0.1891, 0.7213], ["O", 0.4352, 0.6904, 0.4854], ["O", 0.9643, 0.1451, 0.3437], ["O", 0.6041, 0.1187, 0.8398], ["O", 0.4013, 0.9844, 0.7312], ["Hf", 0.264, 0.7039, 0.4912], ["Hf", 0.9899, 0.7237, 0.7536], ["O", 0.4393, 0.7561, 0.3919], ["O", 0.6093, 0.1526, 0.4487], ["O", 0.7401, 0.5276, 0.3058], ["O", 0.3326, 0.453, 0.7203], ["Hf", 0.1263, 0.3522, 0.4953], ["Hf", 0.1148, 0.3477, 0.3563], ["O", 0.0455, 0.2451, 0.7402], ["Sc", 0.0918, 0.915, 0.3938], ["O", 0.222, 0.2792, 0.3092], ["Sc", 0.8917, 0.0453, 0.4175], ["O", 0.8166, 0.7898, 0.648], ["Sc", 0.4228, 0.3415, 0.7387], ["O", 0.5173, 0.2918, 0.5258], ["O", 0.1883, 0.2432, 0.5289], ["O", 0.7448, 0.2713, 0.3104], ["O", 0.4615, 0.2738, 0.6659], ["O", 0.4063, 0.9086, 0.4764], ["O", 0.6414, 0.403, 0.8861], ["O", 0.1109, 0.6522, 0.7223], ["O", 0.1635, 0.0879, 0.6545], ["O", 0.2804, 0.1502, 0.7471], ["O", 0.299, 0.0545, 0.5276], ["Hf", 0.1766, 0.875, 0.5563], ["Sc", 0.7785, 0.6821, 0.3628], ["Hf", 0.3939, 0.5837, 0.6575], ["O", 0.3007, 0.528, 0.3501], ["Sc", 0.8523, 0.811, 0.5049], ["Hf", 0.089, 0.0927, 0.726], ["Sc", 0.2975, 0.7774, 0.7562], ["O", 0.8088, 0.6489, 0.4518], ["O", 0.3597, 0.8039, 0.2931], ["O", 0.4873, 0.3076, 0.4175], ["Hf", 0.4636, 0.6333, 0.7875], ["O", 0.5498, 0.7494, 0.6143], ["Sc", 0.621, 0.4697, 0.4634], ["O", 0.442, 0.4859, 0.6048], ["Hf", 0.4203, 0.5674, 0.4173], ["Hf", 0.7863, 0.0933, 0.5658], ["O", 0.0637, 0.4849, 0.3259], ["Sc", 0.4799, 0.8923, 0.6142], ["Hf", 0.5827, 0.8949, 0.4583], ["O", 0.2324, 0.1, 0.4264], ["O", 0.8549, 0.6062, 0.7013], ["O", 0.6905, 0.5865, 0.5573], ["O", 0.1858, 0.036, 0.3292], ["Sc", 0.5941, 0.2183, 0.3706], ["O", 0.555, 0.6826, 0.7155], ["Sc", 0.5496, 0.3871, 0.5963], ["O", 0.9943, 0.5953, 0.6023], ["O", 0.7207, 0.9878, 0.7439], ["O", 0.1666, 0.8106, 0.8046], ["O", 0.7333, 0.4217, 0.6253], ["Hf", 0.8115, 0.2727, 0.4662], ["O", 0.8769, 0.9852, 0.5614], ["O", 0.5832, 0.9638, 0.543], ["O", 0.3663, 0.7563, 0.6761], ["Sc", 0.5415, 0.6381, 0.5434], ["O", 0.0065, 0.902, 0.7487], ["O", 0.6334, 0.6838, 0.8277], ["O", 0.9872, 0.0207, 0.2408], ["Hf", 0.846, 0.1748, 0.7006], ["Sc", 0.1739, 0.1112, 0.2595], ["H", 0.6491, 0.7106, 0.2709], ["H", 0.2852, 0.9715, 0.206], ["H", 0.6554, 0.4683, 0.2885], ["H", 0.7355, 0.1915, 0.292], ["H", 0.9118, 0.6289, 0.8514], ["H", 0.1958, 0.8986, 0.8196], ["H", 0.6245, 0.2049, 0.8542], ["H", 0.5905, 0.3675, 0.9186]]}, "definitions": "The barrier for holes is the channel's valence edge less the insulator's, and that for electrons is the insulator's conduction edge less the channel's. By our own rule, the glass's valence edge passes over one filled level for every 20 anions, which in oxides usually puts it 0.2 to 0.7 eV under the highest, and with nitrogen can put it further. Its conduction edge passes over up to as many empty levels that are spread over fewer than ten atoms.", "run_times": ["r²SCAN and HSE06 on the channel in our DFT code, 2 runs (3 to 12 atoms): 24 to 45 s each on 16 vCPUs (AMD EPYC, Intel Xeon).", "melt, quench and vibrations of the glass with PET-MAD, 6 runs (99 atoms): 1,914 to 2,050 s each on 4 vCPUs (AMD EPYC).", "r²SCAN relaxation of the glass in our DFT code, 6 runs (99 atoms): 105 to 473 s each on 16 vCPUs (AMD EPYC, Intel Xeon).", "levels of the glass in our DFT code, once with HSE06 and twice with dielectric-dependent PBE0, 6 runs (99 atoms): 345 to 867 s each on 16 vCPUs (AMD EPYC, Intel Xeon).", "melt and quench of the film with PET-MAD, 16 runs (133 atoms): 2,034 to 2,488 s each on 4 vCPUs (AMD EPYC).", "relaxation of the sheet on the film with PET-MAD and D3, 16 runs (169 atoms): 428 to 717 s each on 4 vCPUs (AMD EPYC).", "r²SCAN+rVV10 relaxation of the stack in our DFT code, 16 runs (169 atoms): 106 to 193 s each on 16 vCPUs (AMD EPYC)."]}